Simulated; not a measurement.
{"formula": "Hf4C2Bi", "space_group": "R-3m", "property": "optical response and colour of a metal", "method": {"name": "r²SCAN", "program": "dft", "known_error": "In our tests on 21 metals, its reflectance near 633 nm missed the measured one by 4 percentage points in the median, but by 19 to 28 in copper, TiN and AuAl₂, and in an earlier test by 38 in VN."}, "notes": ["The spectrum is that of independent particles, without local fields or spin–orbit coupling. The free electrons' damping isn't calculated, but taken as 0.1 eV. The transitions between bands are smeared by 0.1 eV, and their lifetimes, which would smooth peaks and dips, are left out.", "A reflectance is a flat surface's at normal incidence, and the colour is that of its mirror reflection in daylight. They and ε are means over polarisations. The film is free-standing and has that mean ε, and the sunlight is AM1.5G. The sphere is far smaller than the wavelength, and a value for a range is a mean over photon energy. The dip is the lowest clear local minimum from 390 to 750 nm, and its place is only rough.", "The lowest plasmon is taken as the first energy at which ε₁ rises through zero with an ε₂ under 2, or under 5 if that zero is sharp. The strongest peak of energy loss can lie far higher. Over 8 eV ε₁ often grazes zero, so the plasmon can be many eV wide, and another zero could have counted. Its energy hasn't been tested against measurement."], "values": {"unscreened_plasma_energy_of_free_electrons_eV": 4.13, "least_unscreened_plasma_energy_over_polarisations_eV": 2.63, "polarisation_of_plasmon_and_onset": "across c", "lowest_plasmon_eV": 18.53, "interband_onset_eV": null, "reflectance_percent": {"450 nm": 33, "550 nm": 48, "633 nm": 55, "650 nm": 58}, "permittivity_at_633_nm": {"ε1": -4.8, "ε2": 13}, "dip_in_reflectance": {"wavelength_nm": 430, "reflectance_percent": 32}, "interband_ε2": {"0.5 eV": 68, "0.75 eV": 39, "1 eV": 45, "1.25 eV": 36, "1.5 eV": 25, "2 eV": 13, "3 eV": 8.3, "5 eV": 8.6}, "plasmonic_quality_−ε1/ε2_at_633_nm": 0.37, "colour_CIELAB": {"L*": 75, "a*": 2, "b*": 17, "C*": 17}, "sunlight_absorbed_by_an_opaque_piece_percent": 42, "daylight_through_a_10_nm_film_percent": 38, "width_of_hyperbolic_range_eV": 0.0, "absorption_of_a_small_sphere_in_water_um2_per_um3": {"400 to 700 nm": 21, "700 to 1350 nm": 4.6}, "mean_interband_ε2_from_800_to_2500_nm": 40}, "structure": {"cell": {"a": 3.37, "c": 37.287}, "sites": [["Hf", "6c", 0, 0, 0.1309], ["Hf", "6c", 0, 0, 0.2674], ["C", "6c", 0, 0, 0.4292], ["Bi", "3a", 0, 0, 0]], "relaxed_in": "r²SCAN", "starting_structure": "a calculated one from the Alexandria database"}, "ground_state": {"method": "r²SCAN", "program": "dft", "energy_above_hull_meV_per_atom": 62, "magnetic_order": "none"}, "notes_on_the_results": {"notes": ["The free electrons' plasma energy is 4.13 eV (4.7 across c and 2.6 along c). The plasmon is given for light polarised across c, where the crystal conducts best. That polarisation's ε₁ first rises through zero at 2.60 eV, but with an ε₂ of 8.9 that is too damped to count as a plasmon. The lowest zero that is sharp, or has little loss, is the plasmon at 18.53 eV.", "Up to 8 eV, the mean ε₂ of the transitions between bands has a local peak of 14 at 3.8 eV. For light polarised across c, the ε₂ of the transitions between bands is already over 1 at 0.3 eV, the lowest energy that is looked at, so no onset is given. A clear window, in which it stays under 1 just above the plasmon, is looked for only where the plasmon lies under 5 eV.", "At 633 nm, depending on the polarisation, it reflects 57% across c and 51% along c, a contrast of 7 points by the unrounded values.", "Between 0.5 and 5 eV, a small sphere of it in water absorbs with its most prominent peak at 2.60 eV, where its cross-section for each volume is 28 μm² per μm³ and ε is 0.70 + 7.0i for the polarisation that absorbs most. By 5 eV that cross-section has risen further, to 61. The sphere's plasmon needs ε₁ near −3.5 and a small ε₂.", "From 4.26 eV to 5.51 eV, ε₁ is negative for one polarisation and positive for another, and that is the widest of several such stretches. But to count as hyperbolic it has to be larger in size than ε₂ in both, and no such range is 0.05 eV wide. Within that stretch it comes nearest at 4.80 eV, where ε is −2.2 + 9.0i across c and 2.4 + 11i along c."]}, "run_times": {"this_property": ["r²SCAN single point with independent-particle optics (7 atoms, 675 k-points, 122 bands, k·p interpolation between the k-points): 61 s on 4 vCPUs (AMD EPYC)."]}}